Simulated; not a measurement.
{"formula": "Hf6Fe16Si7", "space_group": "Fm-3m", "property": "orbital make-up of the electronic states", "method": {"name": "r²SCAN, with Löwdin's projections of the states", "program": "our DFT code", "known_error": "In our tests on 61 crystals, our DFT code and VASP agreed within 0.05 eV on a centre and 1 point on a share nine times in ten, but another choice of orbitals often changes a share by 10 to 60% of itself, and typically moves a centre by 0.1 eV, or by 0.3 for an early metal's d and 0.7 for a metal's p."}, "notes": ["Our DFT code projects the states on free atoms' orbitals, made orthogonal by Löwdin's method, and our own script averages over energy, so counts and shares are approximate.", "A shell's centre is the mean energy of the middle 80% of its filled states, over all its element's atoms, and its marks are the means around their 10% and 90% points. Its count includes its share of the bonds, so a formally empty shell has one too.", "Energies are from the Fermi level, and states are counted down to −12 eV, or −17 for Hf 5d and Si 3p. A shell may have gaps between its marks, so its centre is a mean and needn't be a level. Weight in a distant band can pull a mark far out, and the centre too.", "Densities of states are of both spins, and are converged to about 5%, except beside narrow peaks and in dips. Those at the Fermi level are averaged over about 0.1 eV, so beside a steep edge they take in its tail.", "The rest of the states lies in shells that aren't named, such as most elements' outer s, or in no orbital, as between the atoms. Most metals' empty p shells aren't projected on, so their neighbours' counts and shares take in part of that weight.", "These states are calculated without spin–orbit coupling, which would split Hf 5d.", "The remaining notes are on the crystal's structure and ground state.", "r²SCAN puts the magnetic metals Cr, Fe and Co too low in energy beside many of their compounds, so one that has been made can seem unstable, most of all where that element is among its competing phases.", "r²SCAN can give a metal moments that are too large, or that the real one lacks, and can choose the wrong order."], "caution": "The crystal's structure or ground state is in some doubt; see the notes after the results.", "structure": {"cell": {"a": 11.555}, "sites": [["Hf", "24e", 0.3001, 0, 0], ["Fe", "32f", 0.1202, 0.1202, 0.1202], ["Fe", "32f", 0.3273, 0.3273, 0.3273], ["Si", "4a", 0, 0, 0], ["Si", "24d", 0, 0.25, 0.25]], "relaxed_in": "r²SCAN", "starting_structure": "a calculated one from the Materials Project"}, "values": {"filled_shells": {"Hf 5d": {"electrons_per_atom": 3.2, "centre_eV": -2.23, "lower_mark_eV": -6.2, "upper_mark_eV": -0.4}, "Fe 3d": {"electrons_per_atom": 6.8, "centre_eV": -2.6, "lower_mark_eV": -4.7, "upper_mark_eV": -0.7}, "Si 3p": {"electrons_per_atom": 3.2, "centre_eV": -4.2, "lower_mark_eV": -6.3, "upper_mark_eV": -1.3}}, "states_at_the_fermi_level_per_eV_per_atom": 0.69, "mean_states_per_eV_per_atom_in_ranges_from_the_fermi_level": {"−1.5 to 0 eV": 0.9, "−0.3 to 0 eV": 0.79, "0 to 0.3 eV": 0.66, "0 to 1.5 eV": 0.69}, "shares_at_the_fermi_level_percent": {"Fe 3d": 65, "Hf 5d": 20, "Si 3p": 6, "the rest": 9}, "states_at_the_fermi_level_per_eV_per_atom_of_its_element": {"Hf 5d": 0.67, "Fe 3d": 0.81, "Si 3p": 0.16}}, "ground_state": {"method": "r²SCAN", "program": "our DFT code", "energy_above_hull_meV_per_atom": 63, "magnetic_order": "antiferromagnetic"}, "notes_on_the_results": {"notes": ["Within 1.5 eV of the Fermi level the density of states, per eV and atom and averaged over about 0.1 eV, is highest (1.24) at the lower end of that range. Within 1.5 eV of the Fermi level it is lowest (0.54) at +1.00 eV.", "The remaining notes are on the crystal's structure and ground state.", "In its magnetic order, a distortion strains the crystal by up to 0.9% and shifts atoms by up to 0.08 Å, which is averaged out in the structure that is given."]}, "run_times": {"this_property": ["Our DFT code, r²SCAN single point with density of states (58 atoms, 75 k-points, 384-point k-mesh for the density of states, spin-polarised): 9.6 min on 16 vCPUs (AMD EPYC)."]}}